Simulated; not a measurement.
{"formula": "LuMnO3", "space_group": "P6_3cm", "property": "electric field gradients and quadrupole couplings", "method": {"name": "r²SCAN+U (U = 1.7 eV on Mn)", "program": "dft", "known_error": "In our tests on 74 crystals, none a known magnet or with a U, 83 quadrupole couplings lay typically 10% from the measured ones, but small ones can be far off, and in four salts with nearly degenerate d orbitals Fe's Mössbauer splittings were mostly 1.6 to 3 times too large."}, "notes": ["The gradients are for atoms at rest. Vzz is the tensor's principal value of largest size. A coupling is the size of eQVzz/h, for the isotope's tabulated quadrupole moment Q (Stone, IAEA, INDC(NDS)-0833, 2021). A site's number counts its element's sites in the structure's order.", "Spin–orbit coupling is left out, which can move the gradients at and beside Lu. In our tests it moved some heavy elements' by next to nothing, and Bi's in Bi₂Se₃ by over half.", "The remaining notes are on the crystal's structure and ground state.", "In our tests on oxides, the gap in r²SCAN with a U missed measured ones by 0.5 eV on average, and was about as often too wide as too narrow.", "r²SCAN+U can choose the wrong magnetic order, or give one to a crystal that really has none."], "caution": "The crystal's structure or ground state is in some doubt; see the notes after the results.", "values": {"sites": {"Lu1": {"Vzz_1e21_V_per_m2": -2.57, "asymmetry": 0.02, "isotope": "175Lu", "quadrupole_coupling_size_MHz": 217, "highest_NQR_line_MHz": 46.5}, "Lu2": {"Vzz_1e21_V_per_m2": 11.4, "asymmetry": 0.01, "isotope": "175Lu", "quadrupole_coupling_size_MHz": 964, "highest_NQR_line_MHz": 207}, "Mn": {"Vzz_1e21_V_per_m2": 1.84, "asymmetry": 0.09, "isotope": "55Mn", "quadrupole_coupling_size_MHz": 14.7, "highest_NQR_line_MHz": 4.39}, "O1": {"Vzz_1e21_V_per_m2": -6.91, "asymmetry": 0.02, "isotope": "17O", "quadrupole_coupling_size_MHz": 4.28, "highest_NQR_line_MHz": 1.28}, "O2": {"Vzz_1e21_V_per_m2": -6.5, "asymmetry": 0.03, "isotope": "17O", "quadrupole_coupling_size_MHz": 4.02, "highest_NQR_line_MHz": 1.21}, "O3": {"Vzz_1e21_V_per_m2": 4.36, "asymmetry": 0.18, "isotope": "17O", "quadrupole_coupling_size_MHz": 2.7, "highest_NQR_line_MHz": 0.805}, "O4": {"Vzz_1e21_V_per_m2": 4.43, "asymmetry": 0.12, "isotope": "17O", "quadrupole_coupling_size_MHz": 2.74, "highest_NQR_line_MHz": 0.82}}}, "structure": {"cell": {"a": 6.03, "c": 11.391}, "sites": [["Lu", "2a", 0, 0, 0], ["Lu", "4b", "1/3", "2/3", 0.0462], ["Mn", "6c", 0.3335, 0, 0.2762], ["O", "2a", 0, 0, 0.3022], ["O", "4b", "1/3", "2/3", 0.2541], ["O", "6c", 0.304, 0, 0.1117], ["O", "6c", 0.3624, 0, 0.4403]], "relaxed_in": "r²SCAN+U (U = 1.7 eV on Mn)", "starting_structure": "a measured one from the Crystallography Open Database"}, "ground_state": {"method": "r²SCAN+U", "program": "dft", "energy_above_hull_meV_per_atom": 0, "magnetic_order": "ferrimagnetic", "kind_of_order_is_decided_in_this_method": false}, "notes_on_the_results": {"notes": ["Among the atoms of Mn, Vzz lies along 6 different directions.", "By Löwdin's projections, Mn's d orbitals hold 5.07 electrons, and dxy + dx²−y² − (dxz + dyz)/2 − dz² is +0.36, with z along the axis of Vzz. These counts move charge from anions to cations, so they compare only between sites with like neighbours, and to about 0.03 electron. A positive imbalance makes Vzz more positive, but uneven p orbitals, which aren't counted, often outweigh it.", "The gradients are those of the magnetic state, whose order, uneven filling of the orbitals or slight distortion can give a site a gradient or an asymmetry that the structure's symmetry forbids. Where it makes a site's atoms differ, the largest is given. Vzz runs from +1.28 to +1.84 at Mn. An NQR line leaves out the hyperfine field of that order, which would split it.", "The remaining notes are on the crystal's structure and ground state.", "The magnetic order is undecided, since the lowest states are too close to rank with confidence.", "The gap depends on the order: in r²SCAN+U and on the same k-points, another state, with opposed spins and no net moment, has a gap that is 0.07 eV wider.", "The electrons with a U may settle in several states, and this is the lowest that a search found in this cell."]}, "run_times": {"this_property": ["r²SCAN+U single point with electric field gradients (30 atoms, 144 k-points, spin-polarised): 2.2 min on 16 vCPUs (AMD EPYC).", "r²SCAN+U single point (30 atoms, 144 k-points, spin-polarised): 2.4 min on 16 vCPUs (AMD EPYC).", "Together these used 74 vCPU-minutes."]}}